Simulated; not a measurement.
{"formula": "C20H36Sn2", "space_group": "P-1", "property": "band gap under pressure", "method": {"name": "r²SCAN+rVV10, from cells of slightly less and more volume with the shape and atoms relaxed, at 0 K", "program": "dft", "known_error": "In our tests of r²SCAN on nine mostly stiff crystals without moments, the gap's dE/d ln V was on average 1.0 eV from the measured one and its dE/dP 7 meV per GPa, though a soft crystal's error per GPa can be many times that."}, "notes": ["Its molecules, chains or layers are only weakly bound to one another, so the modulus, and any slope per GPa, is rough.", "The slopes leave out spin–orbit coupling, which can change them.", "The remaining notes are on the crystal's structure and ground state.", "In a crystal of molecules, the gap in r²SCAN+rVV10 was typically 35 to 45% narrower than by G₀W₀ in our tests."], "structure": {"cell": {"a": 7.002, "b": 8.232, "c": 9.615, "alpha": 78.29, "beta": 77.74, "gamma": 69.81}, "sites": [["Sn", "2i", 0.0302, 0.2458, 0.2989], ["C", "2i", 0.0221, 0.0666, 0.1684], ["C", "2i", 0.034, 0.4651, 0.9359], ["C", "2i", 0.1305, 0.4602, 0.1543], ["C", "2i", 0.176, 0.5704, 0.244], ["C", "2i", 0.2469, 0.1226, 0.449], ["C", "2i", 0.2433, 0.3508, 0.9328], ["C", "2i", 0.2667, 0.6461, 0.5767], ["C", "2i", 0.3053, 0.3517, 0.0595], ["C", "2i", 0.3672, 0.2437, 0.8166], ["C", "2i", 0.4852, 0.736, 0.8995], ["H", "2i", 0.0191, 0.1321, 0.0579], ["H", "2i", 0.0418, 0.6293, 0.3206], ["H", "2i", 0.1138, 0.9756, 0.7951], ["H", "2i", 0.1596, 0.9526, 0.1722], ["H", "2i", 0.1692, 0.0669, 0.5483], ["H", "2i", 0.2247, 0.6764, 0.1746], ["H", "2i", 0.3052, 0.2181, 0.475], ["H", "2i", 0.2822, 0.5197, 0.5493], ["H", "2i", 0.3002, 0.493, 0.3052], ["H", "2i", 0.2695, 0.2001, 0.7675], ["H", "2i", 0.2844, 0.7352, 0.4776], ["H", "2i", 0.3875, 0.6296, 0.6384], ["H", "2i", 0.3773, 0.0185, 0.4053], ["H", "2i", 0.4473, 0.3165, 0.7299], ["H", "2i", 0.3918, 0.8372, 0.9659], ["H", "2i", 0.4004, 0.6423, 0.9121], ["H", "2i", 0.4839, 0.1269, 0.8584], ["H", "2i", 0.5096, 0.2019, 0.2127]], "relaxed_in": "r²SCAN+rVV10", "starting_structure": "a measured one from the Crystallography Open Database"}, "values": {"gap_slope_with_pressure_meV_per_GPa": 125, "gap_slope_with_log_volume_eV": -1.32, "least_direct_gap_slope_with_log_volume_eV": -1.24, "hydrostatic_bulk_modulus_GPa": 10.5}, "ground_state": {"method": "r²SCAN+rVV10", "program": "dft", "energy_above_hull_meV_per_atom": 126, "band_gap_eV": 2.51, "band_gap_with_spin_orbit_eV": 2.51, "magnetic_order": "none"}, "notes_on_the_results": {"notes": ["With 2% less and more volume (steps of 0.02 in ln V), and the shape and atoms relaxed, the pressure changes by +0.23 and −0.19 GPa, which is a bulk modulus of 10.5 GPa. Each 1% of volume changes a by 0.32%, b by 0.37% and c by 0.34%, and the angles too.", "The r²SCAN+rVV10 gap changes by +27 meV when squeezed and by −25 meV when stretched, so dE/d ln V is −1.32 eV and dE/dP is 125.1 meV per GPa.", "The least direct gap changes by +26 meV when squeezed and by −24 meV when stretched, so its dE/d ln V is −1.24 eV and its dE/dP is 117.4 meV per GPa.", "The remaining notes are on the crystal's structure and ground state.", "Its volume ends 7% smaller than in the measured structure from which it began. The calculation leaves out thermal and zero-point expansion."]}, "run_times": {"this_property": ["r²SCAN+rVV10 relaxation in a fixed cell, 11 runs (58 atoms, 90 k-points): from 30 s (6 steps) to 2.8 min (5 steps) on 16 vCPUs, summing to 18 min.", "r²SCAN+rVV10 single point with band energies, 3 runs (58 atoms, 18 k-points): from 15 s to 24 s (both of those: bands at 53 k-points) on 16 vCPUs (Intel Xeon), summing to 55 s.", "Together these used 4.9 vCPU-hours."]}}